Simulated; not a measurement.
{"formula": "SrGd2Al2O7", "space_group": "I4/mmm", "property": "band gap and magnetic moments under pressure", "method": {"name": "r²SCAN, from cells of slightly less and more volume with the shape and atoms relaxed, at 0 K", "program": "dft", "known_error": "In our tests of r²SCAN on nine mostly stiff crystals without moments, the gap's dE/d ln V was on average 1.0 eV from the measured one and its dE/dP 7 meV per GPa, though a soft crystal's error per GPa can be many times that, and those tests say nothing of a magnet's slopes."}, "notes": ["The remaining notes are on the crystal's structure and ground state.", "The gap in r²SCAN is typically 20 to 30% too narrow, by our tests.", "r²SCAN can choose the wrong magnetic order, or give one to a crystal that really has none."], "caution": "Some of these results are doubtful; see the notes after them.", "structure": {"cell": {"a": 3.707, "c": 19.732}, "sites": [["Sr", "2a", 0, 0, 0], ["Gd", "4e", 0, 0, 0.1815], ["Al", "4e", 0, 0, 0.4053], ["O", "2b", 0, 0, 0.5], ["O", "4e", 0, 0, 0.2964], ["O", "8g", 0, 0.5, 0.104]], "relaxed_in": "r²SCAN", "starting_structure": "a calculated one from the Materials Project"}, "values": {"gap_slope_with_pressure_meV_per_GPa": null, "gap_slope_with_log_volume_eV": null, "least_direct_gap_slope_with_log_volume_eV": null, "log_moment_slope_with_log_volume": 0.02, "hydrostatic_bulk_modulus_GPa": 188}, "measured": ["Measured: bulk modulus 174.5 GPa (polycrystal, sound velocity)."], "ground_state": {"method": "r²SCAN", "program": "dft", "energy_above_hull_meV_per_atom": 0, "band_gap_eV": 3.99, "magnetic_order": "antiferromagnetic"}, "notes_on_the_results": {"notes": ["With 2% less and more volume (steps of 0.02 in ln V), and the shape and atoms relaxed, in the same magnetic order, the pressure changes by +3.92 and −3.61 GPa, which is a bulk modulus of 188 GPa. Each 1% of volume changes a by 0.34% and c by 0.32%.", "The r²SCAN gap changes by −13 meV when squeezed and by +5 meV when stretched. Those make no single slope. The squeezed side alone gives a dE/d ln V of 0.67 eV and the stretched side 0.25, and neither counts as a result.", "The least direct gap changes by −12 meV when squeezed and by −4 meV when stretched. Those make no single slope. The squeezed side alone gives a dE/d ln V of 0.61 eV and the stretched side −0.18, and neither counts as a result.", "The integral of the spin density's size, which is 1.18 μB per atom, changes by −0.03% when squeezed and by +0.03% when stretched, so d ln m/d ln V is 0.02."]}, "run_times": {"this_property": ["r²SCAN relaxation in a fixed cell, 6 runs (24 atoms, 144 k-points, spin-polarised): from 19 s (1 step) to 3.8 min (5 steps) on 16 vCPUs (AMD EPYC), summing to 7.5 min.", "r²SCAN single point with band energies, 3 runs (24 atoms, 144 k-points, spin-polarised): from 21 s (bands at 28 k-points) to 64 s (bands at 33 k-points) on 16 vCPUs (AMD EPYC), summing to 1.9 min.", "Together these used 2.5 vCPU-hours."]}}